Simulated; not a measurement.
{"series": "A free film of tetragonal (P4₂/nmc) Hf0.5Zr0.5O2 with (101) faces, 8 layers of cations thick, bare", "what_changes": "the strain", "about": "These values are gathered from the members' own records, and the series may have further members that aren't given here. A pair of members is compared in the methods that have both. The methods disagree on it if two put it in opposite orders, each by more than any stated margin, and it's otherwise too close to tell if one is within that margin. Signs are counted likewise. A percentage is null where the mean size is within the margin. Agreement between methods doesn't show that they're right.", "quantities": [{"quantity": "the mean surface energy of its two faces, in J/m²", "methods_and_checks": ["Single points, in VASP unless another code is named, on r²SCAN+rVV10 structures that the learned potential PET-MAD searched, at 0 K with static nuclei. One-shot HSE06 is HSE06's energy and levels on r²SCAN+rVV10's orbitals, without self-consistency. r²SCAN+rVV10's bare surface energies, as means over Wulff shapes, against 17 measured on oxides, nearly all by calorimetry on powders: 28% off on average (our mark is 25%), and 7 are too large in size; the changes between them are 79% off (mark 50%), and 37 of 49 go the right way. This missed our marks. The measurements disagree too: monoclinic ZrO2 has 3.45 J/m² by its heat of solution (Radha et al., 2009), and 1.93 by that of adsorbing water (Drazin and Castro, 2015). r²SCAN+rVV10's shifts of the outer atoms, against 18 from diffraction on TiO2, Al2O3, MgO and ZnO: 64% off on average (our mark is 40%), and 12 are too large in size; 16 of 18 have the right sign. This missed our marks. A search with twice the effort, from another seed, found a lower form, by over 0.02 J/m², in 0 of 40 bare films that keep their phase. The largest gain was 0.00 J/m², or 0% of their mean surface energy. The records give the forms so found, but a film with no such start may have missed as much."], "members": [{"member": "at its crystal's own lattice", "r²SCAN+rVV10": 1.509, "r²SCAN": 1.277, "PBEsol": 1.216, "LDA": 1.44, "one-shot HSE06": 1.178}, {"member": "with its lattice free", "r²SCAN+rVV10": 1.4, "r²SCAN": 1.193, "PBEsol": 1.098, "LDA": 1.244, "one-shot HSE06": 1.064}], "agreement": {"margin": 0.02, "all methods": {"on_each_member's_sign": {"agree": 2, "disagree": 0}, "on_each_pair's_order": {"agree": 1, "disagree": 0}}, "r²SCAN against r²SCAN+rVV10": {"on_each_member's_sign": {"agree": 2, "disagree": 0}, "on_each_pair's_order": {"agree": 1, "disagree": 0}, "mean_difference": -0.219, "mean_absolute_difference_as_percent_of_the_mean_size": 15.1, "mean_absolute_difference_in_changes_between_members_as_percent_of_their_mean_size": 22.9}, "PBEsol against r²SCAN+rVV10": {"on_each_member's_sign": {"agree": 2, "disagree": 0}, "on_each_pair's_order": {"agree": 1, "disagree": 0}, "mean_difference": -0.297, "mean_absolute_difference_as_percent_of_the_mean_size": 20.5, "mean_absolute_difference_in_changes_between_members_as_percent_of_their_mean_size": 8.3}, "LDA against r²SCAN+rVV10": {"on_each_member's_sign": {"agree": 2, "disagree": 0}, "on_each_pair's_order": {"agree": 1, "disagree": 0}, "mean_difference": -0.112, "mean_absolute_difference_as_percent_of_the_mean_size": 7.7, "mean_absolute_difference_in_changes_between_members_as_percent_of_their_mean_size": 79.8}, "one-shot HSE06 against r²SCAN+rVV10": {"on_each_member's_sign": {"agree": 2, "disagree": 0}, "on_each_pair's_order": {"agree": 1, "disagree": 0}, "mean_difference": -0.333, "mean_absolute_difference_as_percent_of_the_mean_size": 22.9, "mean_absolute_difference_in_changes_between_members_as_percent_of_their_mean_size": 4.6}}}, {"quantity": "the film's energy over the compound's usual crystal, in meV per cation", "methods_and_checks": ["Single points, in VASP unless another code is named, on r²SCAN+rVV10 structures that the learned potential PET-MAD searched, at 0 K with static nuclei. One-shot HSE06 is HSE06's energy and levels on r²SCAN+rVV10's orbitals, without self-consistency. r²SCAN+rVV10's bare surface energies, as means over Wulff shapes, against 17 measured on oxides, nearly all by calorimetry on powders: 28% off on average (our mark is 25%), and 7 are too large in size; the changes between them are 79% off (mark 50%), and 37 of 49 go the right way. This missed our marks. The measurements disagree too: monoclinic ZrO2 has 3.45 J/m² by its heat of solution (Radha et al., 2009), and 1.93 by that of adsorbing water (Drazin and Castro, 2015). r²SCAN+rVV10's shifts of the outer atoms, against 18 from diffraction on TiO2, Al2O3, MgO and ZnO: 64% off on average (our mark is 40%), and 12 are too large in size; 16 of 18 have the right sign. This missed our marks. A search with twice the effort, from another seed, found a lower form, by over 0.02 J/m², in 0 of 40 bare films that keep their phase. The largest gain was 0.00 J/m², or 0% of their mean surface energy. The records give the forms so found, but a film with no such start may have missed as much."], "members": [{"member": "at its crystal's own lattice", "r²SCAN+rVV10": 360.2, "r²SCAN": 338.8, "PBEsol": 320.6, "LDA": 337.9, "one-shot HSE06": 333.0}, {"member": "with its lattice free", "r²SCAN+rVV10": 341.0, "r²SCAN": 324.0, "PBEsol": 299.7, "LDA": 303.4, "one-shot HSE06": 313.0}], "agreement": {"margin": 3.0, "all methods": {"on_each_member's_sign": {"agree": 2, "disagree": 0}, "on_each_pair's_order": {"agree": 1, "disagree": 0}}, "r²SCAN against r²SCAN+rVV10": {"on_each_member's_sign": {"agree": 2, "disagree": 0}, "on_each_pair's_order": {"agree": 1, "disagree": 0}, "mean_difference": -19.2, "mean_absolute_difference_as_percent_of_the_mean_size": 5.5, "mean_absolute_difference_in_changes_between_members_as_percent_of_their_mean_size": 22.9}, "PBEsol against r²SCAN+rVV10": {"on_each_member's_sign": {"agree": 2, "disagree": 0}, "on_each_pair's_order": {"agree": 1, "disagree": 0}, "mean_difference": -40.4, "mean_absolute_difference_as_percent_of_the_mean_size": 11.5, "mean_absolute_difference_in_changes_between_members_as_percent_of_their_mean_size": 8.9}, "LDA against r²SCAN+rVV10": {"on_each_member's_sign": {"agree": 2, "disagree": 0}, "on_each_pair's_order": {"agree": 1, "disagree": 0}, "mean_difference": -30.0, "mean_absolute_difference_as_percent_of_the_mean_size": 8.5, "mean_absolute_difference_in_changes_between_members_as_percent_of_their_mean_size": 79.7}, "one-shot HSE06 against r²SCAN+rVV10": {"on_each_member's_sign": {"agree": 2, "disagree": 0}, "on_each_pair's_order": {"agree": 1, "disagree": 0}, "mean_difference": -27.6, "mean_absolute_difference_as_percent_of_the_mean_size": 7.9, "mean_absolute_difference_in_changes_between_members_as_percent_of_their_mean_size": 4.2}}}, {"quantity": "the film's gap, in eV", "methods_and_checks": ["Single points, in VASP unless another code is named, on r²SCAN+rVV10 structures that the learned potential PET-MAD searched, at 0 K with static nuclei. One-shot HSE06 is HSE06's energy and levels on r²SCAN+rVV10's orbitals, without self-consistency. The crystals' ionisation energies in HSE06, one-shot or self-consistent, against 9 from photoemission on oxides and GaN: 7% off on average (our mark is 10%), and 3 are too large in size; the changes between them are 71% off (mark 50%), and 24 of 27 go the right way. This missed our marks. A search with twice the effort, from another seed, found a lower form, by over 0.02 J/m², in 0 of 40 bare films that keep their phase. The largest gain was 0.00 J/m², or 0% of their mean surface energy. The records give the forms so found, but a film with no such start may have missed as much. One-shot gaps are wider than self-consistent ones by 10% in TiO2, 32% in CeO2, and within 5% of them in our other compounds that had both."], "members": [{"member": "at its crystal's own lattice", "r²SCAN+rVV10": 4.36, "one-shot HSE06": 5.62}, {"member": "with its lattice free", "r²SCAN+rVV10": 4.31, "one-shot HSE06": 5.56}], "agreement": {"margin": 0.05, "one-shot HSE06 against r²SCAN+rVV10": {"on_each_member's_sign": {"agree": 2, "disagree": 0}, "on_each_pair's_order": {"agree": 0, "disagree": 0, "too_close_to_tell": 1}, "mean_difference": 1.25, "mean_absolute_difference_as_percent_of_the_mean_size": 29.0, "mean_absolute_difference_in_changes_between_members_as_percent_of_their_mean_size": 20.0}}}, {"quantity": "the crystal's ionisation energy through the film's faces, as their mean, in eV", "methods_and_checks": ["Single points, in VASP unless another code is named, on r²SCAN+rVV10 structures that the learned potential PET-MAD searched, at 0 K with static nuclei. One-shot HSE06 is HSE06's energy and levels on r²SCAN+rVV10's orbitals, without self-consistency. The crystals' ionisation energies in HSE06, one-shot or self-consistent, against 9 from photoemission on oxides and GaN: 7% off on average (our mark is 10%), and 3 are too large in size; the changes between them are 71% off (mark 50%), and 24 of 27 go the right way. This missed our marks. A search with twice the effort, from another seed, found a lower form, by over 0.02 J/m², in 0 of 40 bare films that keep their phase. The largest gain was 0.00 J/m², or 0% of their mean surface energy. The records give the forms so found, but a film with no such start may have missed as much. One-shot gaps are wider than self-consistent ones by 10% in TiO2, 32% in CeO2, and within 5% of them in our other compounds that had both."], "members": [{"member": "at its crystal's own lattice", "r²SCAN+rVV10": 7.62, "one-shot HSE06": 8.32}, {"member": "with its lattice free", "r²SCAN+rVV10": 7.71, "one-shot HSE06": 8.41}], "agreement": {"margin": 0.05, "one-shot HSE06 against r²SCAN+rVV10": {"on_each_member's_sign": {"agree": 2, "disagree": 0}, "on_each_pair's_order": {"agree": 1, "disagree": 0}, "mean_difference": 0.7, "mean_absolute_difference_as_percent_of_the_mean_size": 9.1, "mean_absolute_difference_in_changes_between_members_as_percent_of_their_mean_size": 0.0}}}]}